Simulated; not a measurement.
{"formula": "KCr(CO3)(PO4)", "space_group": "P2_1", "property": "electric field gradients and quadrupole couplings", "method": {"name": "r²SCAN+U (U = 1 eV on Cr)", "program": "dft", "known_error": "In our tests on 74 crystals, none a known magnet or with a U, 83 quadrupole couplings lay typically 10% from the measured ones, but small ones can be far off, and in four salts with nearly degenerate d orbitals Fe's Mössbauer splittings were mostly 1.6 to 3 times too large."}, "notes": ["The gradients are for atoms at rest. Vzz is the tensor's principal value of largest size. A coupling is the size of eQVzz/h, for the isotope's tabulated quadrupole moment Q (Stone, IAEA, INDC(NDS)-0833, 2021). A site's number counts its element's sites in the structure's order.", "The gradients are those of the magnetic state, whose order, uneven filling of the orbitals or slight distortion can give a site a gradient or an asymmetry that the structure's symmetry forbids. Where it makes a site's atoms differ, the largest is given. An NQR line leaves out the hyperfine field of that order, which would split it.", "The remaining notes are on the crystal's structure and ground state.", "r²SCAN+U can choose the wrong magnetic order, or give one to a crystal that really has none."], "caution": "The crystal's structure or ground state is in some doubt; see the notes after the results.", "values": {"sites": {"K": {"Vzz_1e21_V_per_m2": -2.26, "asymmetry": 0.68, "Vzz_axis": "towards a neighbouring O", "isotope": "39K", "quadrupole_coupling_size_MHz": 3.29, "highest_NQR_line_MHz": 1.77}, "Cr": {"Vzz_1e21_V_per_m2": -7.54, "asymmetry": 0.13, "isotope": "53Cr", "quadrupole_coupling_size_MHz": 27.4, "highest_NQR_line_MHz": 13.7}, "C": {"Vzz_1e21_V_per_m2": 2.61, "asymmetry": 0.68}, "P": {"Vzz_1e21_V_per_m2": -1.05, "asymmetry": 0.5}, "O1": {"Vzz_1e21_V_per_m2": 9.54, "asymmetry": 0.33, "isotope": "17O", "quadrupole_coupling_size_MHz": 5.91, "highest_NQR_line_MHz": 1.74}, "O2": {"Vzz_1e21_V_per_m2": 9.77, "asymmetry": 0.11, "isotope": "17O", "quadrupole_coupling_size_MHz": 6.05, "highest_NQR_line_MHz": 1.81}, "O3": {"Vzz_1e21_V_per_m2": 9.75, "asymmetry": 0.1, "isotope": "17O", "quadrupole_coupling_size_MHz": 6.04, "highest_NQR_line_MHz": 1.81}, "O4": {"Vzz_1e21_V_per_m2": 9.43, "asymmetry": 0.18, "isotope": "17O", "quadrupole_coupling_size_MHz": 5.84, "highest_NQR_line_MHz": 1.74}, "O5": {"Vzz_1e21_V_per_m2": -11.3, "asymmetry": 0.61, "isotope": "17O", "quadrupole_coupling_size_MHz": 7.02, "highest_NQR_line_MHz": 1.98}, "O6": {"Vzz_1e21_V_per_m2": 9.54, "asymmetry": 0.4, "isotope": "17O", "quadrupole_coupling_size_MHz": 5.9, "highest_NQR_line_MHz": 1.72}, "O7": {"Vzz_1e21_V_per_m2": 9.01, "asymmetry": 0.15, "isotope": "17O", "quadrupole_coupling_size_MHz": 5.58, "highest_NQR_line_MHz": 1.67}}}, "structure": {"cell": {"a": 5.014, "b": 6.15, "c": 9.405, "beta": 81.18}, "sites": [["K", "2a", 0.0958, 0, 0.3419], ["Cr", "2a", 0.2681, 0.9292, 0.842], ["C", "2a", 0.4573, 0.9257, 0.5962], ["P", "2a", 0.3061, 0.4267, 0.9352], ["O", "2a", 0.1966, 0.9258, 0.6415], ["O", "2a", 0.0955, 0.4238, 0.0704], ["O", "2a", 0.2667, 0.622, 0.8384], ["O", "2a", 0.2682, 0.2314, 0.837], ["O", "2a", 0.5665, 0.9298, 0.4706], ["O", "2a", 0.4093, 0.9282, 0.0257], ["O", "2a", 0.5906, 0.9208, 0.7085]], "relaxed_in": "r²SCAN+U (U = 1 eV on Cr)", "starting_structure": "a calculated one from the Materials Project"}, "ground_state": {"method": "r²SCAN+U", "program": "dft", "energy_above_hull_meV_per_atom": 51, "magnetic_order": "ferromagnetic", "kind_of_order_is_decided_in_this_method": false}, "notes_on_the_results": {"notes": ["The remaining notes are on the crystal's structure and ground state.", "The crystal's relaxation moved far from the starting structure.", "The magnetic order is undecided, since the lowest states are too close to rank with confidence.", "The electrons with a U may settle in several states, and this is the lowest that a search found in this cell.", "In our tests on oxides of tetravalent or pentavalent Cr, so narrow a gap in r²SCAN with a U was typically a quarter of HSE06's. So it may be several times too narrow, though the only one that we could set against measurement was too wide."]}, "run_times": {"this_property": ["r²SCAN+U single point with electric field gradients (22 atoms, 192 k-points, spin-polarised): 83 s on 16 vCPUs (Intel Xeon)."]}}